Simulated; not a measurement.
{"formula": "CrCo2InC", "space_group": "P4/mmm", "property": "magnetocrystalline anisotropy and orbital moments", "method": {"name": "r²SCAN with spin–orbit coupling, in the projected form, by second variation, summed by tetrahedra, without the spins' canting", "program": "dft", "known_error": "On 20 ferromagnetic metals in our tests, given their measured structures and orders, it had the measured easy direction for 16 and the anisotropy constant within a factor of two for 10, but another order can reverse its sign. r²SCAN has no unique form for spins that can tilt. On 60 random magnets with small cells, in the DFT code but with smearing, older PAW data and coarser k-meshes, the spin–orbit part in its multicollinear form, which we trust less, differed from the projected form's by a median of 21%, and had the other sign for 6."}, "notes": ["The anisotropy is for 0 K, and includes the dipolar energy. We haven't tested the orbital moments against measurements.", "The remaining notes are on the crystal's structure and ground state.", "r²SCAN puts the magnetic metals Cr, Fe and Co too low in energy beside many of their compounds, so one that has been made can seem unstable, most of all where that element is among its competing phases.", "r²SCAN can give a metal moments that are too large, or that the real one lacks, and can choose the wrong order."], "structure": {"cell": {"a": 3.89, "c": 3.899}, "sites": [["Cr", "1a", 0, 0, 0], ["Co", "2e", 0, 0.5, 0.5], ["In", "1c", 0.5, 0.5, 0], ["C", "1b", 0, 0, 0.5]], "relaxed_in": "r²SCAN", "starting_structure": "a calculated one from the Alexandria database"}, "values": {"anisotropy_constant_MJ_per_m3": -2.49, "anisotropy_energy_meV_per_magnetic_atom": -0.31, "easy_plane_at_right_angles_to": "c", "direction_is_clear_of_the_k_point_error": true, "field_that_turns_it_out_of_the_plane_T": 7.7, "spin_magnetisation_T": 0.82, "orbital_moments_μB": {"spins along c": {"Cr": -0.005, "Co": 0.03, "In": -0.002, "C": -0.004}, "spins along a": {"Cr": 0.008, "Co": 0.053, "In": -0.002, "C": 0.002}}}, "ground_state": {"method": "r²SCAN", "program": "dft", "energy_above_hull_meV_per_atom": 102, "magnetic_order": "ferromagnetic"}, "notes_on_the_results": {"notes": ["Spin–orbit coupling is added to the collinear state by second variation. In r²SCAN the spin moments within atomic spheres are Cr 1.95, Co 1.00, In −0.07, C −0.13 μB. The magnetic atoms are taken to be those of Cr and Co.", "The spins lie in the plane at right angles to c. Along c they cost 0.306 meV per magnetic atom more, so K = −2.49 MJ/m³, to within about 0.02 from the k-points and how they are summed.", "In meV per magnetic atom, the energy along a less that along c is made of −0.309 from spin–orbit coupling in second variation with smearing, −0.003 from removing the smearing and +0.006 from the dipolar fields between the atoms (without a sample's shape). Half the change in each element's spin–orbit energy is Cr −0.091, Co −0.178, In −0.036, C +0.000. That splits what two elements cause together equally between them, and would add up to the first part if second order were exact.", "Orbital moments are means over a site's atoms, projected on orthogonalised (Löwdin) atomic orbitals, in second variation, and positive where parallel to the atom's spin.", "As a magnet it has no easy axis, and so no magnetic hardness.", "The dipolar part is summed over the spin density of the run without spin–orbit coupling. It leaves out each atom's field on itself, taking an atom to be all the points that lie nearest to it. With touching spheres as the atoms, it would be +0.000 meV per magnetic atom, in place of +0.006.", "In its projected form, r²SCAN sees the spin density only along the direction that is being tested, so a tilt of the spins away from that direction has no exchange field. Symmetry lets the spins cant when they lie along some of these directions. The projected form leaves out the energy of that canting, which can exceed the whole anisotropy, and reverse its sign.", "The finest k-mesh has 5,488 points. The directions' energies are summed on it by tetrahedra, which have no smearing but converge more slowly with the k-mesh. The density, the spin and orbital moments and the elements' shares have a Gaussian smearing of 0.1 eV. The PAW data and the cutoff, of 561 eV, are the defaults of the DFT code."]}, "run_times": {"this_property": ["r²SCAN single point (5 atoms, 686 k-points, spin-polarised): 15 s on 4 vCPUs (Intel Xeon).", "NumPy and SciPy, dipolar sum over the spin density: 2 s on 4 vCPUs (Intel Xeon).", "r²SCAN single point with force-theorem magnetic anisotropy, continued from the converged state (5 atoms, 686 k-points, 5,488-point k-mesh for the non-self-consistent bands, spin-polarised): 96 s on 4 vCPUs (Intel Xeon).", "Together these used 7.5 vCPU-minutes."]}}